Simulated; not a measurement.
{"formula": "BaBi2As2", "space_group": "R-3m", "property": "relaxed structure and formation energy", "method": {"name": "r²SCAN+rVV10", "program": "dft", "known_error": "On layered crystals in our tests, it missed measured formation enthalpies by 0.08 eV per atom and volumes by 1.9% on average. Its competing phases and elements may have used any of our builds. Put on one zero, their energies agreed within 0.13 meV per atom in nine of ten, but about one magnetic run in fifty ended in another state."}, "notes": ["A learned potential took the relaxation's first steps, and DFT finished it. No distortion of lower symmetry was looked for, except any that an order of spins or orbitals brings, so the crystal may be unstable against one.", "The values with spin–orbit coupling rest on a further run, with no atom moved. All the others leave it out. In our tests on four compounds of Pb, formation energies lay 0.12 eV per atom below measured enthalpies on average without the coupling, and 0.03 below with it.", "The hull is built from a list of measured and predicted phases of these elements, in the same method. Most of those were relaxed by a learned potential and then loosely by DFT, which in a few left the potential's cell as it was.", "Without spin–orbit coupling, which lowers free atoms of Tl, Pb, Bi and Po, the cohesive energy is too high.", "The states at the Fermi level are averaged over about 0.1 eV.", "The formation energy is relative to bcc Ba, rhombohedral Bi and grey As.", "Our list of phases has no other structure of this formula, so none was compared."], "values": {"formation_energy_eV_per_atom": -0.483, "energy_above_hull_meV_per_atom": 113, "cohesive_energy_eV_per_atom": 3.17, "band_gap_eV": 0.0, "states_at_fermi_level_per_eV_per_atom": 0.29, "unenhanced_sommerfeld_coefficient_mJ_per_K2_per_mol_of_atoms": 0.69, "density_g_per_cm3": 7.41, "volume_Å3_per_atom": 31.59, "magnetic_order": "none", "formation_energy_with_spin_orbit_eV_per_atom": -0.461, "band_gap_with_spin_orbit_eV": 0.0, "states_at_fermi_level_with_spin_orbit_per_eV_per_atom": 0.32, "dimensions_of_bonding": 2, "is_polar": false, "nearest_neighbours_Å": {"Bi–As": 2.9, "Ba–As": 3.35}, "neighbours": {"Ba": "6 As at 3.35 Å [BaAs₆ octahedron]", "Bi": "3 As at 2.90 Å [BiAs₃ trigonal pyramid]", "As": "3 Bi at 2.90 Å and 3 Ba at 3.35 Å"}, "shortest_distances_of_other_pairs_Å": {"Bi–Bi": 3.52}, "lowest_mixture_of_other_formulas": [{"formula": "BaAs2", "space_group": "Pc", "share_of_atoms": 0.6, "formation_energy_eV_per_atom": -0.992, "structure_is_from": "the Materials Project"}, {"formula": "Bi", "share_of_atoms": 0.4}], "energy_above_that_mixture_meV_per_atom": 113}, "structure": {"cell": {"a": 4.654, "c": 25.267}, "sites": [["Ba", "3a", 0, 0, 0], ["Bi", "6c", 0, 0, 0.2116], ["As", "6c", 0, 0, 0.4122]], "relaxed_in": "r²SCAN+rVV10", "before_relaxation": {"source": "a calculated one from the Alexandria database", "space_group": "R-3m", "cell": {"a": 4.7, "c": 25.925}, "sites": [["Ba", "3a", 0, 0, 0], ["Bi", "6c", 0, 0, 0.2124], ["As", "6c", 0, 0, 0.4123]]}}, "notes_on_the_results": {"notes": ["Through its 6 As, Ba shares edges with 6 Ba and 6 Bi, and corners with 6 Bi. Through its 3 As, Bi shares edges with 3 Ba, and corners with 3 Ba and 6 Bi (Bi–As–Bi 107°).", "The strongest bonds, judged by their lengths, form layers, and the shortest contact between those is Bi–Bi at 3.52 Å.", "No moments survive from a start with parallel spins.", "Its electrons could fill whole bands, but these overlap the next by at least 1.46 eV."]}, "run_times": {"relaxation_and_ground_state": ["The learned potential PET-MAD, first guess at the structure, which DFT may not use (5 atoms): 10 s on 4 vCPUs (Intel Xeon).", "r²SCAN+rVV10 single point, 3 runs (5 atoms): from 8 s (242 k-points, spin-polarised, light settings) to 11 s (242 k-points, light settings) on 4 vCPUs, summing to 29 s.", "r²SCAN+rVV10 relaxation (5 atoms, 256 k-points, 8 steps): 13 s on 4 vCPUs (AMD EPYC).", "r²SCAN+rVV10 relaxation (5 atoms, 578 k-points, 6 steps): 7 s on 16 vCPUs (AMD EPYC).", "r²SCAN+rVV10 single point with band energies (5 atoms, 338 k-points, bands at 154 k-points): 6 s on 16 vCPUs (AMD EPYC).", "r²SCAN+rVV10 single point with density of states (5 atoms, 196 k-points, 1,568-point k-mesh for the density of states): 12 s on 4 vCPUs (AMD EPYC).", "r²SCAN+rVV10+SOC single point with density of states (5 atoms, 196 k-points, 1,568-point k-mesh for the density of states): 15 s on 16 vCPUs (AMD EPYC).", "Together these used 12 vCPU-minutes."]}}